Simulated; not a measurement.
{"formula": "RbI", "space_group": "Pm-3m", "property": "orbital make-up of the electronic states", "method": {"name": "r²SCAN+rVV10, with Löwdin's projections of the states", "program": "our DFT code", "known_error": "In our tests on 61 crystals, our DFT code and VASP agreed within 0.05 eV on a centre and 1 point on a share nine times in ten, but another choice of orbitals often changes a share by 10 to 60% of itself, and typically moves a centre by 0.1 eV, or by 0.3 for an early metal's d and 0.7 for a metal's p."}, "notes": ["Our DFT code projects the states on free atoms' orbitals, made orthogonal by Löwdin's method, and our own script averages over energy, so counts and shares are approximate.", "A shell's centre is the mean energy of the middle 80% of its filled states, over all its element's atoms, and its marks are the means around their 10% and 90% points. Its count includes its share of the bonds, so a formally empty shell has one too.", "Energies are from the valence-band top, and states are counted down to −17 eV. A shell may have gaps between its marks, so its centre is a mean and needn't be a level. Weight in a distant band can pull a mark far out, and the centre too.", "The shares of the highest filled and the lowest empty state are means over any states that are degenerate with them. Those within 0.3 eV can differ, since a flatter band nearby can outweigh that state.", "These states are calculated without spin–orbit coupling, which would split I 5p and Rb 4p.", "The remaining notes are on the crystal's structure and ground state.", "The gap of a halide in r²SCAN+rVV10 is typically 25 to 35% too narrow, by our tests."], "caution": "Some of these results are doubtful; see the notes after them.", "structure": {"cell": {"a": 4.368}, "sites": [["Rb", "1a", 0, 0, 0], ["I", "1b", 0.5, 0.5, 0.5]], "relaxed_in": "r²SCAN+rVV10", "starting_structure": "a calculated one from the Materials Project"}, "values": {"filled_shells": {"Rb 4p": {"electrons_per_atom": 6.0, "centre_eV": -10.11, "lower_mark_eV": -10.3, "upper_mark_eV": -10.0}, "I 5p": {"electrons_per_atom": 5.7, "centre_eV": -0.95, "lower_mark_eV": -1.6, "upper_mark_eV": -0.3}}, "shares_within_0.3_eV_of_the_valence_band_top_percent": {"I 5p": 99, "the rest": 1}, "shares_within_0.3_eV_of_the_conduction_band_bottom_percent": {"I 5p": 2, "the rest": 98}, "shares_of_the_highest_filled_state_percent": {"I 5p": 100}, "shares_of_the_lowest_empty_state_percent": {"the rest": 100}}, "ground_state": {"method": "r²SCAN+rVV10", "program": "our DFT code", "energy_above_hull_meV_per_atom": 0, "magnetic_order": "none"}, "notes_on_the_results": {"notes": ["The highest energy at which Rb 4p holds most of the states is −9.88 eV, and the next band begins 7.80 eV above that.", "The rest of the states lies in shells that aren't named, such as most elements' outer s, or in no orbital, as between the atoms. At the conduction-band bottom it is so large that the named shells are a poor description. Most metals' empty p shells aren't projected on, so their neighbours' counts and shares take in part of that weight."]}, "run_times": {"this_property": ["Our DFT code, r²SCAN+rVV10 single point with density of states (2 atoms, 6×6×6 k-mesh, 13×13×13 k-mesh for the density of states): 5 s on 4 vCPUs (AMD EPYC)."]}}